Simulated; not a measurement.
{"defect": "interstitial O", "place": "1.9 Å into the amorphous Hf₀.₅Zr₀.₅O₂ from interface 2, the first interface of SiO₂ with Hf₀.₅Zr₀.₅O₂", "stack": "Hf₀.₅Zr₀.₅O₂/SiO₂ on Si(001)", "series": ["interstitial O in a stack of Hf₀.₅Zr₀.₅O₂/SiO₂ on Si(001), by its depth at interface 2, the first interface of SiO₂ with Hf₀.₅Zr₀.₅O₂"], "model": "The clean cell has 289 atoms and is 10.9 × 10.9 Å in the plane. It repeats 16 Å of Si, 6 Å of amorphous SiO₂, 10 Å of amorphous Hf₀.₅Zr₀.₅O₂ and 6 Å of amorphous SiO₂, with no vacuum. The cell is a periodic stack of 16 Å of Si(001), at its own r²SCAN lattice in the plane, and 10 Å of amorphous Hf₀.₅Zr₀.₅O₂, of about 7.5 g/cm³, with 6 Å of amorphous SiO₂ between them on each side. The channel's two faces have 24 Si–O and 4 Si–H bonds, and 2 Si–Si between their own atoms. The film has just enough oxygen to close every shell. The learned potentials NEP89 and PET-MAD melted the film and cooled it over about 160 ps, with restraints that kept the faces' chosen bonds, the layers and a small dipole, and kept it from crystallising. It was chosen from several such quenches for a clean gap and a weak field in the channel, in r²SCAN, as HfO₂/SiO₂ on Si(001), whose elements were then changed. r²SCAN made and undid 12 defects in it, to let it settle, and relaxed its atoms and its period. A real interface has many local structures, and this is only one model.", "method": "Plane-wave PAW DFT in our DFT code, with waves that fade out about a cutoff of 510 eV and end at 561, the one k-point (¼, ¼, ¼) and 0.01 eV of Gaussian smearing. The meta-GGA r²SCAN and the screened hybrid HSE06 each relaxed all the atoms, at a fixed lattice. The learned potential PET-MAD, which knows no charge, relaxed 74 starts near this site and proposed 30 forms. Rough neutral single points, and then the relaxed states' orbitals, suggested which charges could be stable with the Fermi level between about -1.6 and 2.2 eV on HSE06's scale below. No charge past ±4 was tried, nor past ±2 in a cell that differs from the clean one only by an O atom or an added H. r²SCAN relaxed the likeliest forms, and some that were built by rule, with the charge 0, −1 or −2. In each charge that it held, it also relaxed any new form among the lowest two that another learned potential found from those forms and 32 or more distortions. That search had two rounds, whose starts and forms are counted together, repeats included. The second had more and other distortions, and handed up to twice as many forms to r²SCAN. HSE06 relaxed the lowest of them and further starts, with the charge 0, −1 or −2. Each charge's lowest state was then solved again, in every functional, with a free spin and a search for lower electronic states. A charge counts only if it stays at the defect. Its periodic images are removed by this study's own solution of Komsa and Pasquarello's model, with a Gaussian charge and a fitted dipole between layers of calculated permittivity, lined up at the far atoms. As a check, HSE06 relaxed each state again in a cell of twice the area, without that search. A layer's band edges are calculated apart, in the same functional on a k-mesh, and lined up by the potential at its inner atoms. They are the bulk material's, and lack a thin layer's confinement, though a monolayer's are those of the lone sheet. A crystal's have r²SCAN's shift from spin–orbit coupling, which nothing else has, and a glass's lie in the tails of its bands. No energy has vibrations or temperature.", "known_errors": "Against 10 measured levels of dangling bonds at Si and SiC under SiO₂, HSE06 was 0.58 eV off on average (28% of the gap). That failed our check, as it did no better between like cases than predicting no change. On Si its +1/0 levels were on average 0.31 eV too low (28%), and its 0/−1 levels 0.13 eV too high (12%). On SiC those of a C adatom over a second-layer C, which may not be the measured centre, were 2.01 eV too high (62%). Against 46 measured levels of main-group defects in bulk crystals, placed in the middle of such stacks' channels, HSE06 gave a value for 43, and was 0.13 eV off on average (7% of the gap). That missed our marks, but beat predicting no change between like cases. Against 24 measured levels of transition metals placed likewise, HSE06 was 0.18 eV off on average (13% of the gap). That passed our check. Against 9 measured levels in insulators, which are less surely assigned, HSE06 gave a value for 7, and was 0.54 eV off on average (8% of the insulator's calculated gap), mostly too low. That missed our marks, but beat predicting no change between like cases. Against 36 measured valence offsets at insulators, HSE06 was 0.73 eV off on average (36% of their size), mostly too low. That missed our marks, but beat predicting no change between like cases. HSE06's isotropic hyperfine couplings were a median of 22% from 9 measured ones. That missed our marks, but beat predicting no change between like cases. This stack's HSE06 barrier for holes from Si into amorphous SiO₂, as a mean over its interfaces, is 0.60 eV (13%) under the median of 4 laboratories' measurements. This stack's HSE06 barrier for electrons from the valence edge of Si into amorphous SiO₂, as a mean over its interfaces, is 0.63 eV (15%) under the median of 2 laboratories' measurements. A 4×4 k-mesh moved r²SCAN's formation energies of seven defects by up to 0.03 eV (about 1%) in a stack on Si that is 12 Å wide, and a Si vacancy's by 0.18 eV (about 5%) in one of 11 Å. The search for forms had one round unless the method says two, and it can miss a lower one, above all in a glass. After one round, a harder search put some charge over 0.1 eV lower in r²SCAN in 18 of 70 random defects, by 0.55 eV on average (19% of those formation energies) and up to 1.3. After two, a third round did so in 8 of 50 others, by 0.47 eV on average (23% of those formation energies) and up to 1.0. A state with fewer than two unpaired electrons had our DFT code's light search for lower electronic states, and its standard one lowered none of 180 such states. In 139 defects, VASP's r²SCAN levels on the same structures differed by 0.02 eV on average (0.8% of the first layer's HSE06 gap).", "notes": ["In charge 0 the atoms ended in different forms in HSE06 and r²SCAN, so part of their difference is one of structure.", "The defect may have further levels in its own layer's wider gap, since a charge whose orbital lies in the bands of Si can't be kept on it here.", "At a level outside the gap of Si, one of the two charges would in time give its carrier to those bands. It stays at the defect here, since this thin cell's gap is wider or its own atoms hold it.", "In the cell of twice the area, the stack rearranged far from the defect in charge 0, so that gives no check."], "conventions": "Edges, levels and orbitals count from each functional's own valence edge of Si, where that layer comes nearest to the defect. A formation energy has the Fermi level there, and exchanges atoms with O₂ molecules. Atoms keep their numbers in the clean stack. The near atoms' places count from the defect's centre, with z across the layers. Each is at its periodic image nearest that, so a bond may cross the cell's edge. An IAO charge is an atom's charge in our DFT code's intrinsic atomic orbitals. A distortion includes any shift of whole layers against each other, which so small a cell can exaggerate.", "band_edges_eV": {"HSE06": {"Si": {"valence": 0.0, "conduction": 1.13}, "amorphous SiO₂": {"valence": -3.47, "conduction": 4.0}, "amorphous Hf₀.₅Zr₀.₅O₂": {"valence": -3.13, "conduction": 2.18}}, "HISS": {"Si": {"valence": 0.0, "conduction": 1.41}, "amorphous SiO₂": {"valence": -3.99, "conduction": 4.55}, "amorphous Hf₀.₅Zr₀.₅O₂": {"valence": -3.56, "conduction": 2.55}}, "TASK": {"Si": {"valence": 0.0, "conduction": 1.0}, "amorphous SiO₂": {"valence": -3.22, "conduction": 5.27}, "amorphous Hf₀.₅Zr₀.₅O₂": {"valence": -2.87, "conduction": 2.13}}, "r²SCAN": {"Si": {"valence": 0.0, "conduction": 0.76}, "amorphous SiO₂": {"valence": -2.88, "conduction": 3.48}, "amorphous Hf₀.₅Zr₀.₅O₂": {"valence": -2.66, "conduction": 1.56}}, "G₀W₀ from HSE06, in the bulk crystal, on HSE06's scale, with no like correction to the defect's levels": {"known_error": "G₀W₀'s edges aren't shown to be better than the hybrids'. It has no vertex terms or vibrations, its gap of Si is 1.41 eV, or 26% over the 1.12 measured at room temperature, and a start from r²SCAN made seven crystals' gaps 6 to 15% narrower.", "Si": {"valence": -0.55, "conduction": 0.86}}}, "lowest held charges as the Fermi level rises through the gap of Si": {"HSE06": ["−2"], "HISS": ["−2"], "TASK": ["−2"], "r²SCAN": ["−2"]}, "charge_transition_levels": [{"charges": "0/−2", "eV": {"HSE06": -1.3, "HISS": -1.19, "TASK": -1.92, "r²SCAN": -1.74}, "against Si": {"under the valence edge": ["HSE06", "HISS", "TASK", "r²SCAN"]}, "in_HSE06": {"both_charges_can_be_the_lowest": true, "note": "The two charges differ in their bonds, so the distortion and any relaxation energy include that rebonding, which may have a barrier.", "from the edges of Si, eV": {"over_valence": -1.3, "under_conduction": 2.43}, "from the edges of amorphous SiO₂, eV": {"over_valence": 2.17, "under_conduction": 5.3}, "from the edges of amorphous Hf₀.₅Zr₀.₅O₂, eV": {"over_valence": 1.83, "under_conduction": 3.48}}}], "charge_states": [{"charge": "0", "formation_energy_eV": {"HSE06": 0.35, "HISS": 0.27, "r²SCAN": 0.37}, "in_HSE06": {"net_spin_moment_mu_B": 0, "atoms": [{"atom": "O290", "bonds_angstrom": {"O195": 1.452, "Hf253": 2.123, "Hf182": 2.132}, "bond_angles_degrees": [69.7, 106.1, 167.0], "iao_charge": -0.42}, {"atom": "O173", "bonds_angstrom": {"Si135": 1.607, "Hf140": 1.97}, "bond_angles_degrees": [145.1], "iao_charge": -0.85, "iao_charge_in_the_clean_stack": -0.85}, {"atom": "Zr208", "bonds_angstrom": {"O128": 2.099, "O256": 2.121, "O286": 2.129, "O125": 2.146, "O273": 2.189, "O277": 2.234, "O200": 2.297}, "iao_charge": 1.63, "iao_charge_in_the_clean_stack": 1.59}, {"atom": "Zr174", "bonds_angstrom": {"O125": 1.998, "O193": 2.009, "O172": 2.022, "O270": 2.054, "O279": 2.426, "O137": 2.514}, "iao_charge": 1.63, "iao_charge_in_the_clean_stack": 1.64}, {"atom": "O263", "bonds_angstrom": {"Zr144": 2.008, "Hf182": 2.053, "Zr274": 2.059}, "bond_angles_degrees": [105.5, 116.1, 130.1], "iao_charge": -0.74, "iao_charge_in_the_clean_stack": -0.81}, {"atom": "Hf182", "bonds_angstrom": {"O164": 1.963, "O286": 2.033, "O215": 2.047, "O263": 2.053, "O290": 2.132, "O125": 2.267}, "iao_charge": 1.59, "iao_charge_in_the_clean_stack": 1.55}, {"atom": "O195", "bonds_angstrom": {"O290": 1.452, "Hf253": 2.114, "Zr144": 2.179}, "bond_angles_degrees": [70.3, 126.2, 145.0], "iao_charge": -0.41, "iao_charge_in_the_clean_stack": -0.81}, {"atom": "Hf239", "bonds_angstrom": {"O241": 1.956, "O231": 1.99, "O215": 2.011, "O256": 2.101, "O132": 2.165, "O121": 2.425}, "iao_charge": 1.61, "iao_charge_in_the_clean_stack": 1.62}], "new_bonds_angstrom": {"O121–Hf239": 2.42, "O137–Zr174": 2.51, "O142–Zr144": 2.5, "Hf182–O290": 2.13, "O195–O290": 1.45, "Hf253–O290": 2.12}, "broken_bonds_angstrom": {"O173–Zr208": 3.15, "Zr174–O263": 3.45, "Hf182–O195": 2.89, "Hf239–O273": 3.13}, "largest_move_of_a_host_atom_angstrom": {"within 5 Å": 0.86, "beyond": 0.64}, "included_correction_for_periodic_images_eV": 0.0, "near_atoms_angstrom": {"O290": [0.0, 0.0, 0.0], "O195": [0.19, 1.43, 0.12], "Hf253": [2.07, 0.47, 0.12], "Hf182": [-2.04, -0.28, -0.56], "O263": [-2.09, 1.08, 0.98], "O197": [2.32, -1.35, 0.92], "O259": [1.65, 1.27, -1.98], "O164": [-1.62, 0.18, -2.42], "O125": [-2.39, -1.55, 1.29], "Zr144": [-1.11, 2.81, 1.21], "O262": [0.61, -0.88, -3.19], "O121": [2.91, -0.77, -1.63], "Si189": [1.96, -0.11, -2.82], "O244": [1.47, 0.35, 3.21], "O179": [2.56, 1.98, 1.47], "O270": [0.09, -2.23, 2.78], "O286": [-2.89, -2.02, -1.19], "Zr174": [-1.8, -1.55, 3.2], "O215": [-3.96, 0.41, -0.47], "O231": [4.03, 0.8, -0.05], "Zr274": [-4.03, 1.03, 1.68], "O172": [-1.2, -0.03, 4.38], "Zr208": [-4.07, -2.62, 0.48], "Hf140": [-2.53, -3.28, -2.68], "O277": [-2.57, -4.28, 0.41], "O279": [-3.64, 0.0, 3.44], "O273": [-4.92, -0.88, 1.5], "Hf239": [5.21, -0.04, -1.42], "O193": [-1.88, -3.5, 3.69], "O256": [5.13, -1.98, -0.62], "O132": [5.14, 2.09, -1.81], "O128": [-4.78, -3.24, 2.35], "O241": [5.31, -0.52, -3.31], "O173": [-4.41, -3.8, -2.43], "O137": [-3.23, -1.85, 5.24], "O200": [-5.03, -4.67, 0.08], "Si135": [-5.43, -4.72, -1.59]}}, "higher_forms_without_the_electronic_search": {"r²SCAN": [{"eV_higher": 0.65, "net_spin_moment_mu_B": 0, "new_bonds_angstrom": {"O121–Hf239": 2.68, "O197–O290": 1.49, "Zr216–O290": 2.39, "Hf253–O290": 2.17}}, {"eV_higher": 0.69, "net_spin_moment_mu_B": 0, "new_bonds_angstrom": {"O197–O290": 1.49, "Hf253–O290": 2.01}}, {"eV_higher": 0.84, "net_spin_moment_mu_B": 0, "new_bonds_angstrom": {"Hf123–O290": 2.11, "O137–Zr174": 2.4, "Hf268–O290": 2.2, "O270–O290": 1.46}, "broken_bonds_angstrom": {"Hf123–O270": 3.08}}, {"eV_higher": 1.01, "net_spin_moment_mu_B": 0, "new_bonds_angstrom": {"Zr174–O290": 2.09, "O270–O290": 1.49}}]}}, {"charge": "−2", "formation_energy_eV": {"HSE06": -2.26, "HISS": -2.11, "r²SCAN": -3.11}, "in_HSE06": {"net_spin_moment_mu_B": 0, "atoms": [{"atom": "O290", "bonds_angstrom": {"Hf182": 2.052, "Hf253": 2.156, "Zr174": 2.183}, "bond_angles_degrees": [94.6, 112.7, 133.8], "iao_charge": -0.8}, {"atom": "Zr174", "bonds_angstrom": {"O125": 1.936, "O270": 2.008, "O172": 2.079, "O290": 2.183, "O193": 2.301, "O263": 2.321}, "iao_charge": 1.61, "iao_charge_in_the_clean_stack": 1.64}, {"atom": "O279", "bonds_angstrom": {"Zr274": 2.06, "Zr283": 2.115, "Zr148": 2.156}, "bond_angles_degrees": [102.1, 122.0, 134.6], "iao_charge": -0.79, "iao_charge_in_the_clean_stack": -0.83}], "new_bonds_angstrom": {"Zr174–O290": 2.18, "Hf182–O290": 2.05, "O195–Zr260": 2.55, "Hf253–O290": 2.16}, "broken_bonds_angstrom": {"Zr174–O279": 3.21}, "largest_move_of_a_host_atom_angstrom": {"within 5 Å": 0.81, "beyond": 0.26}, "included_correction_for_periodic_images_eV": -0.53, "near_atoms_angstrom": {"O290": [-0.1, -0.8, 0.59], "O195": [-0.14, 1.57, -0.26], "Hf253": [1.66, 0.34, 0.07], "Hf182": [-1.77, -0.17, -0.42], "O263": [-1.89, 0.8, 1.51], "O164": [-1.43, 0.13, -2.36], "O121": [2.24, -0.94, -1.5], "O259": [1.47, 1.21, -2.13], "Zr174": [-1.15, -1.18, 2.46], "O197": [2.48, -1.35, 0.92], "Zr144": [-1.05, 2.74, 1.14], "O125": [-2.53, -1.67, 1.2], "O179": [2.43, 1.89, 1.37], "Si189": [1.78, -0.21, -2.87], "O244": [1.41, 0.31, 3.15], "O270": [0.44, -2.39, 2.68], "O286": [-2.91, -1.77, -1.24], "O262": [0.55, -0.95, -3.6], "O172": [-1.25, 0.04, 4.14], "Zr274": [-3.98, 1.17, 1.72], "O193": [-1.75, -3.07, 3.63], "O279": [-3.93, 0.07, 3.46], "Zr148": [-2.9, 0.77, 5.22], "Zr283": [5.53, -1.43, 3.07]}}, "change of HSE06's formation energy in a cell of twice the area, eV": 0.14, "higher_forms_without_the_electronic_search": {"r²SCAN": [{"eV_higher": 0.3, "net_spin_moment_mu_B": 0, "new_bonds_angstrom": {"Hf182–O290": 1.93, "O195–Zr260": 2.47, "Hf253–O290": 2.02}, "broken_bonds_angstrom": {"Hf239–O286": 3.11}}]}}], "to_add_to_HSE06's_formation_energies_eV": {"with O from amorphous SiO₂ that is in equilibrium with the element Si": 4.29}, "charges_tried_and_not_held": {"HSE06": {"−1": "a hole lay in the stack's own filled states, wholly or in part"}, "r²SCAN": {"−1": "a hole lay in the stack's own filled states, wholly or in part"}}, "agreement_of_the_functionals": {"formation_energies_of_one_sign": "2 of 2"}, "run_times": ["r²SCAN relaxation in our DFT code, 18 runs (289 to 290 atoms): 153 to 4,027 s each on 16 vCPUs (AMD EPYC, Intel Xeon, Intel Xeon 6975P-C).", "search of the defect's forms with the learned potential PET-MAD, 2 runs (290 atoms): 507 to 519 s each on 16 vCPUs (AMD EPYC).", "r²SCAN single point with a search for lower states in our DFT code, 3 runs (289 to 290 atoms): 185 to 238 s each on 32 vCPUs (AMD EPYC).", "r²SCAN rough single points on the proposed forms in our DFT code, 6 runs (290 atoms): 134 to 234 s each on 16 vCPUs (AMD EPYC).", "relaxations with a learned potential, and not DFT, 4 runs (290 atoms): 8 to 19 s each on one shared H100.", "HSE06 relaxation in our DFT code, 3 runs (289 to 290 atoms): 484 to 771 s each on 32 vCPUs (AMD EPYC, Intel Xeon).", "HSE06 single point with a search for lower states in our DFT code, 3 runs (289 to 290 atoms): 1,316 to 2,041 s each on 32 vCPUs (AMD EPYC).", "HSE06 relaxation in our DFT code, 3 runs (290 to 579 atoms): 68 to 121 s each on one H100.", "HISS single point with a search for lower states in our DFT code, 3 runs (289 to 290 atoms): 1,552 to 1,840 s each on 32 vCPUs (AMD EPYC).", "TASK single point with a search for lower states in our DFT code, 3 runs (289 to 290 atoms): 173 to 221 s each on 32 vCPUs (AMD EPYC).", "HSE06 relaxation in our DFT code (578 atoms): 70 s on one H200."]}